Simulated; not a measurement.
{"formula": "Sr2WMoO6", "space_group": "P2_1/c", "property": "refractive index and optical absorption", "method": {"name": "r²SCAN+U by independent particles, moved to HSE06's gap, without excitons, local fields, phonons or spin–orbit coupling", "program": "dft", "known_error": "We have no test on magnets, and in our tests on 54 other crystals with direct gaps over 1.2 eV, it missed the refractive index measured below the gap by 3% on average."}, "notes": ["In a magnet one shift for all transitions is crude, and those within an ion's own shell, which colour many such crystals, are missing. If p, d or f levels of W form a band edge, spin–orbit coupling mixes them, which can brighten a weak or forbidden transition, though not one that parity forbids, and can shrink the spread between polarisations.", "Spin–orbit coupling, which is left out, may change the gap and this spectrum.", "The onsets share the error of HSE06's gap. In our one test on a magnet of a 4d or 5d metal HSE06's gap was about 2 eV wider than the measured one, and in 44 magnetic insulators of 3d metals it missed by 0.7 eV on average.", "Coordinates of k are in the reciprocal axes of the conventional cell.", "The remaining notes are on the crystal's structure and ground state.", "The gap in r²SCAN+U may be too narrow, but a U on Mo or W can also open a gap in a crystal that is really a metal.", "The magnetic orders were compared without spin–orbit coupling, which is strong on W, and can change which is lowest.", "r²SCAN+U can choose the wrong magnetic order, or give one to a crystal that really has none."], "caution": "Some of these results are doubtful; see the notes after them.", "values": {"refractive_index_at_long_wavelengths": 2.38, "electronic_permittivity": 5.66, "refractive_index_at_589_nm": 2.74, "refractive_index_at_589_nm_by_polarisation": {"at 4° from a": 2.5, "along b": 2.52, "nearly perpendicular to the ab plane": 3.14}, "birefringence_at_long_wavelengths": 0.169, "birefringence_at_589_nm": 0.634, "abbe_number": null, "onset_of_direct_absorption_at_1_per_μm_eV": 1.99, "onset_above_band_gap_eV": 0.86, "onset_of_direct_absorption_at_10_per_μm_eV": 2.42, "direct_absorption_at_589_nm_per_μm": 1.1, "efficiency_of_an_ideal_solar_cell_0.5_μm_thick_by_direct_absorption_percent": 14.0}, "structure": {"cell": {"a": 5.724, "b": 5.74, "c": 9.771, "beta": 126}, "sites": [["Sr", "4e", 0.2574, 0.0242, 0.7499], ["W", "2a", 0, 0, 0], ["Mo", "2d", 0.5, 0, 0.5], ["O", "4e", 0.1783, 0.0083, 0.2381], ["O", "4e", 0.2489, 0.7277, 0.0332], ["O", "4e", 0.3041, 0.216, 0.0318]], "relaxed_in": "r²SCAN+U (U = 3 eV on W and 2.7 eV on Mo)", "starting_structure": "a calculated one from the Alexandria database"}, "ground_state": {"method": "r²SCAN+U", "program": "dft", "energy_above_hull_meV_per_atom": 0, "magnetic_order": "antiferromagnetic"}, "notes_on_the_results": {"notes": ["Every transition is moved down by 0.11 eV, which makes the least direct gap 1.16 eV, as in HSE06. The band gap in HSE06 is 1.13 eV, and without phonons nothing is absorbed between the two.", "The transition across r²SCAN+U's least direct gap, at the zone-boundary point k = (0.5, 0.5, −1), is forbidden or nearly so: its Kane energy 2|p|²/m is under 0.01 eV. The first transition at that point whose mean Kane energy is 1 eV or more lies 1.26 eV higher.", "Direct absorption that is under 1 per μm, but can still matter in a thick piece, begins at the least direct gap of 1.16 eV.", "Some polarisation reaches 1 per μm at 1.95 eV, and at 2.49 eV all of them do, a spread of 0.54 eV. The first polarisation lies nearly perpendicular to the bc plane and the last along a, 24° apart. In between, the strongest absorption falls back to 0.81 per μm, at 2.32 eV.", "Up to 8 eV, the mean ε₂, smoothed by 0.1 eV, has peaks of 6.5 at 2.6 eV, 3.3 at 3.5 eV, 4.0 at 5.1 eV and 4.5 at 6.7 eV.", "Light of 589 nm lies above the direct gap, so the index there is the real part of a complex one, which we haven't tested and which can change fast with the wavelength. The mean index rises by 0.3021 from 656 to 486 nm, for an Abbe number of 5.8, which doesn't count, since the crystal absorbs at or near those wavelengths.", "Sunlight (AM1.5G) offers 43.2 mA/cm² above the band gap of 1.13 eV, of which a film 500 nm thick on a mirror, with no reflection at its front, absorbs 18.6. With only the radiative loss of a perfect absorber with that gap, a film's efficiency would be 14.0%.", "HSE06 can hold up moments and open a false gap in a compound of a 4d or 5d metal that is really a metal, as many ruthenates and molybdates are.", "The remaining notes are on the crystal's structure and ground state.", "The lowest calculated mixture of competing phases rests on the fitted energy of Mo, with which that metal's compounds are usually off by 0.1 eV for each of its atoms, and seldom by over 0.3. Alloys and other metal-rich compounds of Mo are left out in r²SCAN+U, and one of them might lower the mixture."]}, "run_times": {"this_property": ["HSE06 single point with band energies, 2 runs (20 atoms, 36 k-points, bands at 6 k-points, spin-polarised): 80 to 94 s each on 16 vCPUs (AMD EPYC).", "PBEsol+U single point, 2 runs (20 atoms, 12 k-points, spin-polarised): 9 to 10 s each on 4 vCPUs (AMD EPYC).", "PBEsol+U search for the lowest filling of the orbitals (20 atoms, 12 k-points, spin-polarised, light settings): 51 s on 4 vCPUs (AMD EPYC).", "r²SCAN+U single point with independent-particle optics (20 atoms, 150 k-points, 75-point k-mesh for the optics, 182 bands, k·p interpolation between the k-points, spin-polarised): 57 s on 16 vCPUs (AMD EPYC).", "r²SCAN+U single point with independent-particle optics (20 atoms, 150 k-points, 1 k-point for the optics, 66 empty bands, spin-polarised): 88 s on 16 vCPUs (AMD EPYC).", "Together these used 90 vCPU-minutes."]}}